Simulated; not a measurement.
{"formula": "InSb2Se3", "space_group": "P-3m1", "property": "Mössbauer parameters", "of": {"nucleus": "121Sb"}, "method": {"name": "r²SCAN+rVV10", "program": "dft", "known_error": "These runs use's own PAW data, which differ from the ground state's."}, "notes": ["The parameters are for atoms at rest. Velocities are for the γ ray of 37.13 keV. The coupling is eQVzz, for the ground level's tabulated quadrupole moment Q of −543 mb (Stone, IAEA, INDC(NDS)-0833, 2021). A site's number counts its element's sites in the structure's order.", "Spin–orbit coupling is left out, which can move the gradients at and beside In and Sb. In our tests it moved some heavy elements' by next to nothing, and Bi's in Bi₂Se₃ by over half.", "The remaining notes are on the crystal's structure and ground state.", "The ground state's two gaps alone don't show whether spin–orbit coupling has inverted the bands."], "caution": "Some of these results are doubtful; see the notes after them.", "values": {"sites": {"Sb1": {"isomer_shift_mm_per_s": -7.13, "quadrupole_coupling_mm_per_s": 0.51, "Vzz_1e21_V_per_m2": -1.15, "asymmetry": 0, "Vzz_axis": "along c"}, "Sb2": {"isomer_shift_mm_per_s": -2.67, "quadrupole_coupling_mm_per_s": 3.13, "Vzz_1e21_V_per_m2": -7.13, "asymmetry": 0, "Vzz_axis": "along c"}}, "mean_isomer_shift_mm_per_s": -4.9}, "structure": {"cell": {"a": 4.046, "c": 23.286}, "sites": [["In", "2c", 0, 0, 0.1202], ["Sb", "2d", "1/3", "2/3", 0.2771], ["Sb", "2d", "1/3", "2/3", 0.5349], ["Se", "2c", 0, 0, 0.3428], ["Se", "2d", "1/3", "2/3", 0.0649], ["Se", "2d", "1/3", "2/3", 0.8024]], "relaxed_in": "r²SCAN+rVV10", "starting_structure": "a calculated one, made by putting other elements into a structure from the Materials Project or the Crystallography Open Database and relaxing it with the learned potential PET-OMat"}, "ground_state": {"method": "r²SCAN+rVV10", "program": "dft", "energy_above_hull_meV_per_atom": 26, "magnetic_order": "none"}, "notes_on_the_results": {"notes": ["At Sb1, a coarser mesh of k-points changes the quadrupole coupling by 0.06 mm/s.", "By Löwdin's projections in the DFT code, Sb1's valence shell holds 1.92 s and 2.48 p electrons, of which the p orbital along the axis of Vzz holds 0.83 electrons, and the two across it 0.82 each on average; Sb2's valence shell holds 1.81 s and 3.14 p electrons, of which the p orbital along the axis of Vzz holds 1.13 electrons, and the two across it 1.00 each on average. These counts move charge from anions to cations, so they compare only between sites with like neighbours, and to about 0.03 electron. In our tests an imbalance of under 0.2 electron followed the gradient poorly. In a few test crystals an s electron was worth about −19 mm/s of shift, and a p electron +1.", "The isomer shift is against InSb, from the density at the nucleus by a straight line that is fitted to the measured shifts of 16 sites. How well it ranks similar crystals hasn't been tested.", "The remaining notes are on the crystal's structure and ground state.", "The ground state's bands, in r²SCAN+rVV10, touch or overlap only slightly, and that functional can close a real gap."]}, "run_times": {"this_property": ["r²SCAN+rVV10 single point with electric field gradients (12 atoms, 729 k-points): 90 s on 4 vCPUs (Intel Xeon).", "r²SCAN+rVV10 single point with electric field gradients on a coarser k-mesh as a check (12 atoms, 288 k-points): 47 s on 4 vCPUs (Intel Xeon).", "r²SCAN+rVV10 single point (12 atoms, 144 k-points): 32 s on 4 vCPUs (AMD EPYC).", "Together these used 11 vCPU-minutes."]}}